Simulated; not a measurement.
{"material": "A free film of polar orthorhombic (Pca2₁) HfO2 with (100) faces, 6 layers of cations thick, in a 1×2 cell, at its crystal's own lattice, bare, doped with 1 × (1 Ce for Hf) in the cell", "series": ["A free film of polar orthorhombic (Pca2₁) HfO2 with (100) faces, 6 layers of cations thick, in a 1×2 cell, at its crystal's own lattice, bare, doped with 1 × (a dopant's neutral group) in the cell. What changes is the dopant.", "A free film of HfO2, 6 layers of cations thick, with 4 in each, at its crystal's own lattice, doped with 1 × (1 Ce for Hf) in the cell. What changes is the phase and its face.", "A free film of a compound in the phase polar orthorhombic (Pca2₁) with (100) faces, 6 layers of cations thick, in a 1×2 cell, at its crystal's own lattice, bare, doped with 1 × (1 Ce for the host's cation) in the cell. What changes is the compound."], "method": "Plane-wave PAW DFT in VASP 6.6.1, with static nuclei and a 600 eV cutoff, on a neutral periodic film of Hf23CeO48 with 14 Å of vacuum and a dipole correction. It was cut from the crystal's r²SCAN+rVV10 structure (indexed on a cell of 5.225, 5.015 and 5.038 Å at 90.0°, 90.0° and 90.0°), with a face of 5.015 × 10.076 Å at 90.0°. Energies are on a 2×1 k-mesh that is shifted off Γ. Levels are on a 2×1 one with Γ, which can miss a band's edge, and so are HSE06's energies, as differences from r²SCAN+rVV10's. One-shot HSE06 is HSE06's energy and levels on r²SCAN+rVV10's orbitals, without self-consistency. There is no vibrational energy, substrate or electrode. The cell has 24 cation sites, 4 in each layer, so the dopants aren't dilute. At each depth the learned potential PET-MAD, with an electrostatic term of ours, searched their sites and surroundings, from the undoped film's r²SCAN+rVV10 structure. The dopants stay in the named layers of cations, or for an anion beside them, and anything that only balances their charge may lie about a layer further. The middle is only 2 layers under a face's, so it isn't the bulk. It is both central layers, which dopants may share, so the sign of the vacuum's step there can depend on which the search took. r²SCAN+rVV10 relaxed the lowest few, with every atom free and steps from PET-MAD, and the other functionals' values are single points on the lowest that keeps the phase, or failing that the lowest. For the solution energy the undoped film takes up 1 cation of fluorite CeO2 and gives off 1 cation of monoclinic HfO2. By our own mark, a doped film keeps its phase if the bonds of the half of its cations that lie furthest from the dopants are, as vectors, within 0.16 Å of the undoped film's on average.", "known_errors": ["r²SCAN+rVV10's segregation energies, against 4 estimated from annealed surfaces (Y in ZrO2 and Al2O3, Ca in MgO and Mg in Al2O3): 143% off on average (our mark is 50%), and 3 are too large in size; 4 of 4 have the right sign. This missed our marks. Their trends across dopants, and the solution energies, are unchecked.", "The crystals' ionisation energies in HSE06, one-shot or self-consistent, against 9 from photoemission on oxides and GaN: 7% off on average (our mark is 10%), and 3 are too large in size; the changes between them are 71% off (mark 50%), and 24 of 27 go the right way. This missed our marks.", "A search with twice the effort, from another seed, found a lower form, by over 0.05 eV a cell, in 3 of 35 of the dopants' depths that keep their phase. The largest gain was 1.05 eV a cell, or 70% of their mean solution energy.", "In PBEsol, Quantum ESPRESSO's energies for each area differ from VASP's by 1.1% on average, in 82 of our bare films.", "On average over the 348 of our bare HfO2 films that had both, one-shot HSE06 differs from self-consistent HSE06 by 0.3% in the energy for each area, +0.05 eV (+0.6%) in the ionisation energy and +0.13 eV (+2.5%) in the gap.", "Another code, our DFT code, with its own PAW files, puts the polar, antipolar and tetragonal crystals' r²SCAN+rVV10 energies over the monoclinic's within 2.1 meV per cation of VASP's, and within 3.5%.", "A dopant's own empty level may be further off. One-shot gaps are wider than self-consistent ones by 10% in TiO2, 32% in CeO2, and within 5% of them in our other compounds that had both.", "A doped film often has several nearly tied forms, and which is lowest can change the vacuum's step by 1 eV, or as much as its whole size."], "doubts": ["Some of these results are doubtful; see the notes after them."], "thickness_at_the_crystal's_density_nm": 1.57, "segregation_energy_eV_per_Ce": {"about": "The film's energy with the dopants there, over that with them in its middle.", "in the top layer": {"r²SCAN+rVV10": -1.009, "r²SCAN": -1.005, "PBEsol": -0.998, "LDA": -1.068, "one-shot HSE06": -0.983, "methods_agree_on_the_sign": "yes"}, "in the second layer": {"r²SCAN+rVV10": -0.115, "r²SCAN": -0.101, "PBEsol": -0.107, "LDA": -0.123, "one-shot HSE06": -0.079, "methods_agree_on_the_sign": "yes"}}, "about_the_edges": "Against the vacuum beside each face. The film's own edges are its last filled and first empty levels, wherever in the film they lie.", "the_undoped_film's_own_edges_eV": {"r²SCAN+rVV10": {"top": {"ionisation_energy": 7.66, "electron_affinity": 3.38}, "bottom": {"ionisation_energy": 7.66, "electron_affinity": 3.38}, "gap": 4.29}, "one-shot HSE06": {"top": {"ionisation_energy": 8.44, "electron_affinity": 2.91}, "bottom": {"ionisation_energy": 8.43, "electron_affinity": 2.9}, "gap": 5.53}}, "about_the_sites": "Coordinations are Hoppe's effective ones, with their weighted bond lengths, and charges are Bader's.", "with_the_dopants": {"in the top layer": {"search": "PET-MAD relaxed 204 starts, of which 1 left the phase, and r²SCAN+rVV10 relaxed 4. Of PET-MAD's starts, 6 came from the forms that like dopants or hosts take. The others ended +0.07, +0.07 and +0.22 eV from this one.", "r²SCAN+rVV10_change_in_the_bonds_far_from_them_A": 0.01, "that_change_in_each_layer_from_the_top_A": [0.59, 0.21, 0.04, 0.02, 0.01, 0.01], "solution_energy_eV_per_Ce": {"r²SCAN+rVV10": -0.329, "r²SCAN": -0.324, "PBEsol": -0.372, "LDA": -0.487, "one-shot HSE06": -0.418, "methods_agree_on_the_sign": "yes"}, "change_from_the_undoped_film_in_the_top's_vacuum_over_the_bottom's_eV": {"r²SCAN+rVV10": -0.39, "r²SCAN": -0.39, "PBEsol": -0.39, "LDA": -0.4}, "the_film's_own_edges_eV": {"r²SCAN+rVV10": {"top": {"ionisation_energy": 7.28, "electron_affinity": 5.38}, "bottom": {"ionisation_energy": 7.67, "electron_affinity": 5.77}, "gap": 1.9}, "one-shot HSE06": {"top": {"ionisation_energy": 8.06, "electron_affinity": 3.45}, "bottom": {"ionisation_energy": 8.44, "electron_affinity": 3.83}, "gap": 4.61}}, "r²SCAN+rVV10_sites": [{"what": "Ce", "depth_under_the_top_layer_A": -0.46, "coordination": 4.5, "bond_A": 2.173, "bader_charge_e": 2.34}]}, "in the second layer": {"search": "PET-MAD relaxed 180 starts, of which 3 left the phase, and r²SCAN+rVV10 relaxed 3. Of PET-MAD's starts, 6 came from the forms that like dopants or hosts take. The others ended -0.02 (out of the phase) and +0.18 eV from this one.", "r²SCAN+rVV10_change_in_the_bonds_far_from_them_A": 0.01, "that_change_in_each_layer_from_the_top_A": [0.09, 0.11, 0.05, 0.01, 0.0, 0.0], "solution_energy_eV_per_Ce": {"r²SCAN+rVV10": 0.564, "r²SCAN": 0.579, "PBEsol": 0.519, "LDA": 0.459, "one-shot HSE06": 0.486, "methods_agree_on_the_sign": "yes"}, "change_from_the_undoped_film_in_the_top's_vacuum_over_the_bottom's_eV": {"r²SCAN+rVV10": -0.11, "r²SCAN": -0.11, "PBEsol": -0.1, "LDA": -0.1}, "the_film's_own_edges_eV": {"r²SCAN+rVV10": {"top": {"ionisation_energy": 7.56, "electron_affinity": 5.63}, "bottom": {"ionisation_energy": 7.67, "electron_affinity": 5.75}, "gap": 1.92}, "one-shot HSE06": {"top": {"ionisation_energy": 8.33, "electron_affinity": 3.75}, "bottom": {"ionisation_energy": 8.44, "electron_affinity": 3.86}, "gap": 4.58}}, "r²SCAN+rVV10_sites": [{"what": "Ce", "depth_under_the_top_layer_A": 2.75, "coordination": 6.6, "bond_A": 2.263, "bader_charge_e": 2.39}]}, "in the middle": {"search": "PET-MAD relaxed 179 starts, of which 5 left the phase, and r²SCAN+rVV10 relaxed 3. Of PET-MAD's starts, 5 came from the forms that like dopants or hosts take. The others ended +0.00 (out of the phase) and +0.06 eV from this one.", "r²SCAN+rVV10_change_in_the_bonds_far_from_them_A": 0.02, "that_change_in_each_layer_from_the_top_A": [0.01, 0.02, 0.05, 0.1, 0.07, 0.02], "solution_energy_eV_per_Ce": {"r²SCAN+rVV10": 0.68, "r²SCAN": 0.681, "PBEsol": 0.626, "LDA": 0.581, "one-shot HSE06": 0.565, "methods_agree_on_the_sign": "yes"}, "change_from_the_undoped_film_in_the_top's_vacuum_over_the_bottom's_eV": {"r²SCAN+rVV10": 0.1, "r²SCAN": 0.1, "PBEsol": 0.09, "LDA": 0.09}, "the_film's_own_edges_eV": {"r²SCAN+rVV10": {"top": {"ionisation_energy": 7.67, "electron_affinity": 5.75}, "bottom": {"ionisation_energy": 7.56, "electron_affinity": 5.65}, "gap": 1.92}, "one-shot HSE06": {"top": {"ionisation_energy": 8.45, "electron_affinity": 3.83}, "bottom": {"ionisation_energy": 8.34, "electron_affinity": 3.72}, "gap": 4.62}}, "r²SCAN+rVV10_sites": [{"what": "Ce", "depth_under_the_top_layer_A": 7.86, "coordination": 6.6, "bond_A": 2.256, "bader_charge_e": 2.39}]}}, "r²SCAN+rVV10_structure_with_the_dopants_in_the_top_layer": {"cell_A": [[5.015, 0.0, 0.0], [0.0, 10.076, 0.0], [0.0, 0.0, 29.4]], "fractional_positions": {"O": "0.4119 0.0772 0.7620; 0.2727 0.7938 0.7556; 0.9565 0.2851 0.7538; 0.4639 0.5082 0.7534; 0.8977 0.0362 0.6992; 0.9444 0.5389 0.6971; 0.4739 0.2652 0.6822; 0.5396 0.7627 0.6793; 0.4190 0.0135 0.6718; 0.4772 0.5117 0.6644; 0.0387 0.7589 0.6622; 0.9730 0.2761 0.6601; 0.0497 0.0368 0.6070; 0.0596 0.5337 0.6040; 0.5425 0.2431 0.5922; 0.5446 0.7441 0.5900; 0.5378 0.9942 0.5828; 0.5331 0.4917 0.5788; 0.0616 0.7889 0.5691; 0.0671 0.2901 0.5673; 0.9395 0.0429 0.5175; 0.9419 0.5417 0.5160; 0.4664 0.2420 0.5025; 0.4678 0.7432 0.5016; 0.4683 0.9922 0.4931; 0.4710 0.4926 0.4910; 0.9416 0.7925 0.4782; 0.9395 0.2919 0.4772; 0.0658 0.0418 0.4280; 0.0654 0.5412 0.4271; 0.5380 0.2424 0.4135; 0.5386 0.7430 0.4132; 0.5351 0.9918 0.4018; 0.5345 0.4920 0.4007; 0.0636 0.7893 0.3888; 0.0642 0.2894 0.3883; 0.9524 0.0331 0.3371; 0.9538 0.5324 0.3365; 0.4780 0.2412 0.3260; 0.4789 0.7413 0.3259; 0.4822 0.9898 0.3077; 0.4834 0.4897 0.3070; 0.9599 0.7748 0.2997; 0.9584 0.2751 0.2992; 0.0083 0.0042 0.2446; 0.0090 0.5046 0.2441; 0.4982 0.7379 0.2380; 0.4966 0.2367 0.2380", "Ce": "0.6034 0.9127 0.7376", "Hf": "0.7082 0.3959 0.7189; 0.1773 0.1662 0.7173; 0.2759 0.6382 0.7135; 0.7275 0.1170 0.6389; 0.7639 0.6314 0.6355; 0.2821 0.8712 0.6264; 0.2762 0.3712 0.6244; 0.2659 0.1172 0.5484; 0.2693 0.6171 0.5466; 0.7395 0.8677 0.5365; 0.7400 0.3673 0.5361; 0.7369 0.1175 0.4583; 0.7391 0.6177 0.4575; 0.2703 0.8671 0.4472; 0.2689 0.3667 0.4469; 0.2650 0.1184 0.3683; 0.2644 0.6186 0.3679; 0.7408 0.8667 0.3577; 0.7411 0.3667 0.3574; 0.7440 0.1209 0.2759; 0.7453 0.6211 0.2756; 0.2612 0.8643 0.2699; 0.2606 0.3643 0.2696"}}, "notes_on_the_results": {"doubts": ["With the host's own atoms put back, the film with the dopants in the top layer relaxes in PET-MAD to 0.42 eV over the undoped film, so its values probably include a lasting rearrangement of the host."]}, "run_times": ["a crystal's r²SCAN+rVV10 relaxation in VASP, with steps from PET-MAD (12 atoms): 430 s on 8 vCPUs (AMD EPYC).", "a search of the faces with the learned potential PET-MAD, 4 runs (36 to 72 atoms): 100 to 260 s each on 16 vCPUs (AMD EPYC, Intel Xeon).", "a film's r²SCAN+rVV10 relaxation in VASP, with steps from PET-MAD, 14 runs (36 to 72 atoms): 788 to 2,130 s each on 16 vCPUs (AMD EPYC, Intel Xeon).", "a search of the dopants' sites with the learned potential PET-MAD, 6 runs (72 atoms): 99 to 247 s each on 32 vCPUs (AMD EPYC, Intel Xeon).", "a search of the dopants' sites with the learned potential PET-MAD, 3 runs (72 atoms): 85 to 114 s each on 8 vCPUs (AMD EPYC).", "a film's single points in VASP, in r²SCAN+rVV10, r²SCAN, PBEsol and the LDA, with Bader's charges by critic2, 4 runs (72 atoms): 1,586 to 3,169 s each on 16 vCPUs (AMD EPYC, Intel Xeon).", "a film's one-shot HSE06 single point in VASP, after one in r²SCAN+rVV10, 4 runs (72 atoms): 925 to 4,248 s each on 16 vCPUs (AMD EPYC).", "a crystal's single points in VASP, in r²SCAN+rVV10, r²SCAN, PBEsol and the LDA, with Bader's charges by critic2 (24 atoms): 468 s on 8 vCPUs (AMD EPYC).", "a crystal's one-shot HSE06 single point in VASP, after one in r²SCAN+rVV10, 3 runs (12 to 24 atoms): 135 to 284 s each on 8 vCPUs (AMD EPYC).", "a crystal's r²SCAN+rVV10 relaxation in VASP, with steps from PET-MAD, 2 runs (12 atoms): 352 to 473 s each on 16 vCPUs (AMD EPYC).", "a crystal's single points in VASP, in r²SCAN+rVV10, r²SCAN, PBEsol and the LDA, with Bader's charges by critic2, 2 runs (12 atoms): 176 to 230 s each on 16 vCPUs (AMD EPYC)."]}